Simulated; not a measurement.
{"formula": "SrRhGa3", "space_group": "I4mm", "property": "orbital make-up of the electronic states", "method": {"name": "r²SCAN, with Löwdin's projections of the states", "program": "our DFT code", "known_error": "In our tests on 61 crystals, our DFT code and VASP agreed within 0.05 eV on a centre and 1 point on a share nine times in ten, but another choice of orbitals often changes a share by 10 to 60% of itself, and typically moves a centre by 0.1 eV, or by 0.3 for an early metal's d and 0.7 for a metal's p."}, "notes": ["Our DFT code projects the states on free atoms' orbitals, made orthogonal by Löwdin's method, and our own script averages over energy, so counts and shares are approximate.", "A shell's centre is the mean energy of the middle 80% of its filled states, over all its element's atoms, and its marks are the means around their 10% and 90% points. Its count includes its share of the bonds, so a formally empty shell has one too.", "Energies are from the Fermi level, and states are counted down to −12 eV, or −17 for Ga 4s and Ga 4p. A shell may have gaps between its marks, so its centre is a mean and needn't be a level. Weight in a distant band can pull a mark far out, and the centre too.", "Densities of states are of both spins, and are converged to about 5%, except beside narrow peaks and in dips. Those at the Fermi level are averaged over about 0.1 eV, so beside a steep edge they take in its tail.", "The rest of the states lies in shells that aren't named, such as most elements' outer s, or in no orbital, as between the atoms. Most metals' empty p shells aren't projected on, so their neighbours' counts and shares take in part of that weight.", "The empty d shell of Sr is projected on for the shares, and not for the counts.", "The d shell of Sr is wide enough to take in part of the neighbours' states, so its weight at the Fermi level can be too high."], "values": {"filled_shells": {"Rh 4d": {"electrons_per_atom": 8.5, "centre_eV": -2.35, "lower_mark_eV": -3.9, "upper_mark_eV": -1.0}, "Ga 4s": {"electrons_per_atom": 1.2, "centre_eV": -6.23, "lower_mark_eV": -9.1, "upper_mark_eV": -2.4}, "Ga 4p": {"electrons_per_atom": 2.2, "centre_eV": -2.88, "lower_mark_eV": -7.3, "upper_mark_eV": -0.5}}, "states_at_the_fermi_level_per_eV_per_atom": 0.53, "mean_states_per_eV_per_atom_in_ranges_from_the_fermi_level": {"−1.5 to 0 eV": 0.57, "−0.3 to 0 eV": 0.49, "0 to 0.3 eV": 0.47, "0 to 1.5 eV": 0.42}, "shares_at_the_fermi_level_percent": {"Ga 4p": 48, "Rh 4d": 25, "Sr 4d": 17, "Ga 4s": 6, "the rest": 5}, "states_at_the_fermi_level_per_eV_per_atom_of_its_element": {"Sr 4d": 0.45, "Rh 4d": 0.66, "Ga 4s": 0.051, "Ga 4p": 0.42}}, "structure": {"cell": {"a": 4.366, "c": 10.585}, "sites": [["Sr", "2a", 0, 0, 0], ["Rh", "2a", 0, 0, 0.3679], ["Ga", "2a", 0, 0, 0.6007], ["Ga", "4b", 0, 0.5, 0.2541]], "relaxed_in": "r²SCAN", "starting_structure": "a calculated one from the Open Quantum Materials Database"}, "ground_state": {"method": "r²SCAN", "program": "our DFT code", "energy_above_hull_meV_per_atom": 63, "magnetic_order": "none"}, "notes_on_the_results": {"notes": ["Within 1.5 eV of the Fermi level the density of states, per eV and atom and averaged over about 0.1 eV, is highest (0.74) at −0.95 eV. Within 1.5 eV of the Fermi level it is lowest (0.28) at the upper end of that range."]}, "run_times": {"this_property": ["Our DFT code, r²SCAN single point with density of states, 2 runs (5 atoms, 9×9×9 k-mesh, 16×16×16 k-mesh for the density of states): 41 to 49 s each on 4 vCPUs (AMD EPYC).", "Of these, the runs added for the analysis of the shells (methods run: r²SCAN) used 3.3 vCPU-minutes.", "Of these, the runs added for the analysis of the Fermi level (methods run: r²SCAN) used 2.7 vCPU-minutes.", "A calculation may also rest on runs that weren't added for it."]}}